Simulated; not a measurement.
{"material": "amorphous Al₃₉Ta₃₆Ti₂₅ oxide", "nominal_atomic_percent": {"Al": 13.07, "O": 66.5, "Ta": 12.06, "Ti": 8.38}, "how_its_cells_were_made": "The learned potential PET-MAD-S 1.6 cooled 6 melts of about 100 atoms (starting temperature 3400 to 4400 K) at 75 to 97 K/ps, with its pressure corrected to DFT's, to 45% of their starting temperature, and then to 300 K in a few ps. VASP, in r²SCAN+rVV10 without spin, then relaxed each glass's atoms and volume at 0 K. Springs kept the hot anions from pairing. So fast a quench leaves more disorder than a real glass has, and the composition may really crystallise or unmix.", "cell": "Number 5 of 6. One cell's values scatter about the glass's.", "atoms_in_the_cell": {"Al": 14, "O": 69, "Ta": 12, "Ti": 9}, "structure": {"method": "A learned potential's quench, last relaxed in r²SCAN+rVV10 by our DFT code.", "cubic_cell_side_angstrom": 10.872, "positions_angstrom": {"Al": [[0.6, 9.53, 1.6], [10.44, 5.99, 5.76], [8.71, 8.2, 0.83], [7.05, 3.11, 4.79], [0.36, 1.66, 8.68], [6.81, 1.67, 1.95], [7.67, 9.55, 7.3], [0.55, 1.63, 0.78], [1.55, 6.69, 8.11], [5.23, 4.05, 1.13], [9.72, 7.42, 3.34], [2.41, 3.63, 7.28], [7.82, 3.57, 10.35], [1.79, 8.85, 4.3]], "O": [[10.19, 8.36, 1.89], [0.59, 6.27, 9.66], [8.19, 2.34, 5.92], [3.7, 6.91, 1.03], [6.59, 4.43, 6.22], [10.87, 0.37, 1.91], [2.97, 6.89, 9.26], [8.13, 7.17, 2.4], [8.17, 6.38, 7.6], [1.42, 10.05, 5.56], [1.99, 9.65, 2.75], [4.16, 8.44, 6.59], [8.59, 4.12, 0.99], [0.08, 8.36, 4.31], [8.0, 2.06, 9.44], [9.11, 9.26, 6.36], [8.49, 10.71, 8.4], [6.67, 10.73, 10.31], [6.82, 0.06, 6.55], [3.45, 3.69, 5.71], [10.75, 6.51, 7.38], [8.32, 0.9, 1.32], [1.3, 5.85, 1.47], [3.83, 9.7, 8.72], [9.95, 5.65, 2.76], [10.25, 0.91, 4.9], [5.13, 8.21, 10.22], [0.49, 3.24, 1.4], [7.49, 4.66, 3.95], [4.49, 5.88, 4.82], [8.83, 6.91, 10.48], [5.5, 0.61, 2.42], [0.82, 5.59, 4.61], [9.49, 4.54, 6.03], [9.21, 4.34, 9.33], [4.4, 1.21, 9.83], [9.91, 1.91, 7.54], [1.26, 0.23, 8.2], [6.46, 8.6, 8.06], [7.76, 2.04, 3.42], [5.27, 7.91, 2.98], [2.23, 5.44, 6.98], [3.69, 0.59, 6.67], [3.05, 1.44, 3.38], [6.22, 5.63, 1.3], [10.44, 3.14, 3.79], [5.12, 6.12, 7.81], [4.01, 9.94, 0.99], [2.18, 1.45, 0.25], [9.09, 6.8, 4.94], [2.51, 4.26, 3.46], [4.13, 9.72, 4.33], [3.9, 3.55, 8.3], [6.14, 2.28, 7.63], [6.46, 2.86, 0.7], [3.78, 3.88, 0.21], [2.71, 7.42, 4.63], [5.04, 3.58, 2.81], [1.05, 3.0, 6.3], [1.62, 2.9, 8.83], [6.99, 8.64, 0.92], [10.4, 1.29, 10.23], [1.45, 8.71, 0.28], [6.52, 4.42, 9.47], [6.53, 7.43, 5.48], [9.03, 10.14, 3.65], [9.37, 9.56, 10.72], [1.65, 8.38, 7.63], [5.49, 2.19, 4.94]], "Ta": [[5.55, 7.49, 1.18], [4.74, 7.75, 4.86], [0.71, 4.51, 2.71], [4.85, 10.3, 10.23], [10.21, 2.82, 5.69], [8.57, 0.28, 10.36], [3.84, 10.71, 2.79], [2.4, 10.01, 7.29], [5.59, 4.33, 7.91], [9.56, 6.07, 9.0], [2.05, 6.98, 0.09], [8.08, 5.28, 2.3]], "Ti": [[8.0, 1.54, 7.64], [9.37, 0.92, 3.14], [3.86, 2.97, 4.0], [4.84, 7.89, 8.33], [3.15, 2.55, 10.05], [2.69, 5.46, 5.1], [10.21, 9.91, 5.18], [7.64, 6.04, 5.91], [5.34, 1.12, 6.43]]}}, "density": {"method": "The volume that VASP's r²SCAN+rVV10 gave after the learned potential's quench.", "known_error": "It was 4% from the measured density (root mean square) in 45 oxide glasses and dense films.", "g_per_cm3": 5.28}, "thermal_conductivity": {"method": "Calculated by the harmonic theory of Allen and Feldman, in r²SCAN+rVV10 without spin, by our plane-wave PAW DFT code. That relaxed the cell's atoms again at its volume, to 0.003 eV/Å, and found its force constants by perturbation theory, at 500 eV and Γ. They were interpolated to 4×4×4 wavevectors, with the long-ranged forces of the Born charges. A mode's diffusivity sums its couplings to the others by the heat flux, and we gave that sum's delta function a Gaussian's standard deviation of 1.2 meV, which is four spacings of the lower half of the modes. The modes have Bose–Einstein statistics, and the structure is frozen at every temperature. Anharmonicity, the long free paths of sound waves, any electrons' heat and a film's interfaces are left out.", "known_error": "It usually reads low, and it failed its check on films. For about 55 bulk oxide glasses at room temperature, it gave a median 0.8 of the measured value, and 0.65 to 1.1 for eight in ten. About a quarter of those were measured as diffusivities, which we multiplied by our own heat capacities. For 19 oxide and nitride films the median was 0.8 too, but that range was 0.5 to 1.6, and it predicted the changes between one laboratory's films no better than assuming none. In–Zn and In–Ga–Zn oxides read 0.45 to 0.75, and no oxide of Hf or Zr could be checked. Other temperatures are nearly unchecked, and the cold values can be much lower still, as Si₃N₄'s was at 100 K.", "cautions": ["Some of these results are doubtful; see the notes after them."], "at_300_k_w_per_m_k": 0.918, "along_x_y_and_z_at_300_k_w_per_m_k": [0.886, 0.897, 0.971], "by_temperature_w_per_m_k": {"100 K": 0.441, "150 K": 0.619, "200 K": 0.749, "250 K": 0.846, "300 K": 0.918, "400 K": 1.01, "500 K": 1.07, "600 K": 1.1}, "notes_on_the_results": {"cautions": ["In this cell, some interpolated modes away from Γ are imaginary, and are left out.", "In this cell, halving or doubling the Gaussian changes the value at 100 K by 18%."]}}, "dielectric_response": {"method": "Perturbation theory in r²SCAN+rVV10 by our DFT code, on a shifted 2×2×2 mesh, with the ions' part from the harmonic modes at Γ. One soft mode can dominate that part in a cell.", "known_error": "These weren't themselves checked against measurements. In 356 oxide cells both constants were a median 2% above those of a method in VASP, whose static constant erred by about 25% against measured oxides. That one was 1.6 to 1.8 times too high for five of nine films with much La or Zr, and only 0.4 to 0.6 of the four highest measured constants, those of Nb₂O₅, SrTa₂O₆, LaLuO₃ and a bismuth borate.", "electronic_dielectric_constant": 3.93, "static_dielectric_constant": 15.0, "mean_born_charges_e": {"Al": 3.21, "O": -2.26, "Ta": 5.87, "Ti": 4.49}}, "run_times": ["r²SCAN+rVV10 relaxation, perturbation theory with a field and Allen–Feldman sums in our DFT code (104 atoms): 486 s on 16 vCPUs (AMD EPYC)."]}